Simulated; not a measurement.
{"formula": "PdTe2", "space_group": "P-3m1", "property": "band gap", "method": {"name": "HSE06, without phonons or spin–orbit coupling, but for the values that name the coupling", "program": "dft", "known_error": "In our tests HSE06 closed several narrow gaps, of up to 0.3 eV, and an optical one of 0.75 eV. A zero can also be false where the real crystal has a lower symmetry."}, "notes": ["The calculation keeps the crystal's symmetry, so it could miss a gap that needs orbitals or charges to order, or atoms to pair."], "values": {"band_gap_eV": 0.0, "band_gap_with_spin_orbit_eV": 0.0}, "measured": ["Measured: band gap 0 eV (C6, a metal, no gap)."], "structure": {"cell": {"a": 4.052, "c": 5.162}, "sites": [["Pd", "1a", 0, 0, 0], ["Te", "2d", "1/3", "2/3", 0.2658]], "relaxed_in": "r²SCAN+rVV10", "starting_structure": "a measured one from the Crystallography Open Database"}, "ground_state": {"method": "r²SCAN+rVV10", "program": "dft", "energy_above_hull_meV_per_atom": 0, "band_gap_eV": 0.0, "band_gap_with_spin_orbit_eV": 0.0, "magnetic_order": "none"}, "notes_on_the_results": {"notes": ["When HSE06 is made self-consistent with spin–orbit coupling, there is still no gap."]}, "run_times": {"this_property": ["HSE06 single point with band energies (3 atoms, 243 k-points, bands at 8 k-points): 31 s on 16 vCPUs (AMD EPYC).", "HSE06 single point (3 atoms, 243 k-points): 12 s on 16 vCPUs (AMD EPYC).", "r²SCAN+SOC single point with band energies (3 atoms, 448 k-points, with a search for the band edges): 70 s on 4 vCPUs (AMD EPYC).", "HSE06+SOC single point with band energies (3 atoms, 243 k-points, bands at 3 k-points): 66 s on 16 vCPUs (AMD EPYC).", "r²SCAN single point, 2 runs (3 atoms): 4 s (144 k-points) and 15 s (3,328 k-points) on 4 vCPUs (Intel Xeon).", "r²SCAN single point with band energies (3 atoms, 800 k-points, bands at 359 k-points): 10 s on 4 vCPUs (AMD EPYC).", "Together these used 36 vCPU-minutes."]}}